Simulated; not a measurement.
{"series": "CHCHCCH*, on the clean faces of conductors", "what_changes": "the face", "about": "These values are gathered from the members' own records, and the series may have further members that aren't given here. A pair of members is compared in the methods that have both. The methods disagree on it if two put it in opposite orders, each by more than any stated margin, and it's otherwise too close to tell if one is within that margin. Signs are counted likewise. A percentage is null where the mean size is within the margin. Agreement between methods doesn't show that they're right.", "quantities": [{"quantity": "the energy of 4 CH4(g) → CHCHCCH* + 6.5 H2(g), in eV", "methods_and_checks": ["Plane-wave PAW DFT. rev-vdW-DF2 made the structures and vibrations, from starts that learned potentials proposed, and r²SCAN+rVV10, optB88-vdW and RPBE are single points on those structures. optB88-vdW is close kin to rev-vdW-DF2, so their agreement shows little, and RPBE has no dispersion, so it binds large fragments too weakly. A star marks what is adsorbed. Each fragment is alone in its cell on a clean face, where a film that grows is crowded and rough. Energies are electronic, with no zero-point energy unless they say so. Against 9 binding energies of H, O and small molecules on Ru, Rh and Ir, derived from measurements, the mean absolute error was 0.33 eV (29% of the mean size) in rev-vdW-DF2, 0.49 (43%) in r²SCAN+rVV10, 0.33 (29%) in optB88-vdW and 0.29 (25%) in RPBE. In rev-vdW-DF2, all of them were too strong. RPBE's error is mostly that of NH₃ and two alkanes, which it binds too weakly or not at all. In rev-vdW-DF2, 7 differences between them of over 0.2 eV (0.61 on average) were 25% off, and 100% had the right sign. So rev-vdW-DF2 missed our pass mark (0.2 eV and 25%, with differences under 50% off and 85% right in sign). Trends between faces are barely tested. No measured case had a halogen, a precursor or a large ligand, or was on Mo or a compound."], "members": [{"member": "CoSi₂(110)", "rev-vdW-DF2": 4.28, "r²SCAN+rVV10": 4.64, "optB88-vdW": 4.26, "RPBE": 5.56}, {"member": "Cu(111)", "rev-vdW-DF2": 6.24, "r²SCAN+rVV10": 6.42, "optB88-vdW": 6.31, "RPBE": 7.64}, {"member": "Ir(100)", "rev-vdW-DF2": 2.7, "r²SCAN+rVV10": 2.99, "optB88-vdW": 2.87, "RPBE": 4.22}, {"member": "Ir(211)", "rev-vdW-DF2": 3.21, "r²SCAN+rVV10": 3.42, "optB88-vdW": 3.43, "RPBE": 4.87}, {"member": "IrSi(011)", "rev-vdW-DF2": 4.55, "r²SCAN+rVV10": 4.91, "optB88-vdW": 4.63, "RPBE": 5.8}, {"member": "Mo(110)", "rev-vdW-DF2": 2.37, "r²SCAN+rVV10": 2.71, "optB88-vdW": 2.51, "RPBE": 3.81}, {"member": "NiAl(100)", "rev-vdW-DF2": 3.65, "r²SCAN+rVV10": 4.25, "optB88-vdW": 3.49, "RPBE": 4.79}, {"member": "NiSi(010)", "rev-vdW-DF2": 4.01, "r²SCAN+rVV10": 4.3, "optB88-vdW": 3.96, "RPBE": 5.22}, {"member": "Pt(111)", "rev-vdW-DF2": 4.26, "r²SCAN+rVV10": 4.46, "optB88-vdW": 4.43, "RPBE": 5.83}, {"member": "Rh(100)", "rev-vdW-DF2": 3.16, "r²SCAN+rVV10": 3.46, "optB88-vdW": 3.29, "RPBE": 4.72}, {"member": "Rh(111)", "rev-vdW-DF2": 3.82, "r²SCAN+rVV10": 4.16, "optB88-vdW": 3.95, "RPBE": 5.34}, {"member": "Rh(211)", "rev-vdW-DF2": 3.51, "r²SCAN+rVV10": 3.77, "optB88-vdW": 3.68, "RPBE": 5.16}, {"member": "Ru(10-11)", "rev-vdW-DF2": 2.92, "r²SCAN+rVV10": 3.26, "optB88-vdW": 3.09, "RPBE": 4.5}, {"member": "Ru(10-15)", "rev-vdW-DF2": 3.16, "r²SCAN+rVV10": 3.48, "optB88-vdW": 3.35, "RPBE": 4.79}, {"member": "hexagonal MoSi₂(10-11)", "rev-vdW-DF2": 3.88, "r²SCAN+rVV10": 4.24, "optB88-vdW": 3.94, "RPBE": 5.27}, {"member": "tetragonal MoSi₂(110)", "rev-vdW-DF2": 3.87, "r²SCAN+rVV10": 4.4, "optB88-vdW": 3.92, "RPBE": 5.34}, {"member": "θ-CuAl₂(001)", "rev-vdW-DF2": 4.82, "r²SCAN+rVV10": 5.38, "optB88-vdW": 4.63, "RPBE": 5.8}], "agreement": {"margin": 0.05, "all methods but RPBE": {"on_each_member's_sign": {"agree": 17, "disagree": 0}, "on_each_pair's_order": {"agree": 121, "disagree": 5, "too_close_to_tell": 10}}, "all methods": {"on_each_member's_sign": {"agree": 17, "disagree": 0}, "on_each_pair's_order": {"agree": 117, "disagree": 8, "too_close_to_tell": 11}}, "r²SCAN+rVV10 against rev-vdW-DF2": {"on_each_member's_sign": {"agree": 17, "disagree": 0}, "on_each_pair's_order": {"agree": 126, "disagree": 2, "too_close_to_tell": 8}, "mean_difference": 0.344, "mean_absolute_difference_as_percent_of_the_mean_size": 9.1, "mean_absolute_difference_in_changes_between_members_as_percent_of_their_mean_size": 12.9}, "optB88-vdW against rev-vdW-DF2": {"on_each_member's_sign": {"agree": 17, "disagree": 0}, "on_each_pair's_order": {"agree": 124, "disagree": 1, "too_close_to_tell": 11}, "mean_difference": 0.0782, "mean_absolute_difference_as_percent_of_the_mean_size": 3.4, "mean_absolute_difference_in_changes_between_members_as_percent_of_their_mean_size": 13.1}, "RPBE against rev-vdW-DF2": {"on_each_member's_sign": {"agree": 17, "disagree": 0}, "on_each_pair's_order": {"agree": 120, "disagree": 5, "too_close_to_tell": 11}, "mean_difference": 1.43, "mean_absolute_difference_as_percent_of_the_mean_size": 37.6, "mean_absolute_difference_in_changes_between_members_as_percent_of_their_mean_size": 22.0}}}]}